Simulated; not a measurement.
{"formula": "C4H5IN4O2", "space_group": "P-1", "property": "orbital make-up of the electronic states", "method": {"name": "r²SCAN+rVV10, with Löwdin's projections of the states", "program": "our DFT code", "known_error": "In our tests on 61 crystals, our DFT code and VASP agreed within 0.05 eV on a centre and 1 point on a share nine times in ten, but another choice of orbitals often changes a share by 10 to 60% of itself, and typically moves a centre by 0.1 eV, or by 0.3 for an early metal's d and 0.7 for a metal's p."}, "notes": ["Our DFT code projects the states on free atoms' orbitals, made orthogonal by Löwdin's method, and our own script averages over energy, so counts and shares are approximate.", "A shell's centre is the mean energy of the middle 80% of its filled states, over all its element's atoms, and its marks are the means around their 10% and 90% points. Its count includes its share of the bonds, so a formally empty shell has one too.", "Energies are from the valence-band top, and states are counted down to −12 eV. A shell may have gaps between its marks, so its centre is a mean and needn't be a level. Weight in a distant band can pull a mark far out, and the centre too.", "The shares of the highest filled and the lowest empty state are means over any states that are degenerate with them. Those within 0.3 eV can differ, since a flatter band nearby can outweigh that state.", "The rest of the states lies in shells that aren't named, such as most elements' outer s, or in no orbital, as between the atoms.", "These states are calculated without spin–orbit coupling, which would split I 5p.", "The remaining notes are on the crystal's structure and ground state.", "In a crystal of molecules, the gap in r²SCAN+rVV10 was typically 35 to 45% narrower than by G₀W₀ in our tests.", "With spin–orbit coupling a gap in r²SCAN+rVV10 is usually too narrow, so it needn't be nearer the real one than the gap without."], "caution": "Some of these results are doubtful; see the notes after them.", "values": {"filled_shells": {"C 2p": {"electrons_per_atom": 2.8, "centre_eV": -4.53, "lower_mark_eV": -9.3, "upper_mark_eV": -1.5}, "H 1s": {"electrons_per_atom": 0.7, "centre_eV": -4.64, "lower_mark_eV": -10.2, "upper_mark_eV": -2.3}, "O 2p": {"electrons_per_atom": 4.4, "centre_eV": -3.24, "lower_mark_eV": -8.1, "upper_mark_eV": -1.0}, "N 2p": {"electrons_per_atom": 2.7, "centre_eV": -5.03, "lower_mark_eV": -9.4, "upper_mark_eV": -1.2}, "I 5p": {"electrons_per_atom": 4.7, "centre_eV": -1.26, "lower_mark_eV": -4.8, "upper_mark_eV": -0.1}}, "shares_within_0.3_eV_of_the_valence_band_top_percent": {"I 5p": 71, "N 2p": 11, "C 2p": 10, "O 2p": 6, "the rest": 1}, "shares_within_0.3_eV_of_the_conduction_band_bottom_percent": {"O 2p": 44, "N 2p": 40, "C 2p": 11, "I 5p": 2, "the rest": 3}, "shares_of_the_highest_filled_state_percent": {"I 5p": 73, "N 2p": 14, "C 2p": 9, "O 2p": 4, "the rest": 1}, "shares_of_the_lowest_empty_state_percent": {"O 2p": 44, "N 2p": 40, "C 2p": 11, "I 5p": 2, "the rest": 3}}, "structure": {"cell": {"a": 6.712, "b": 7.171, "c": 8.479, "alpha": 76.99, "beta": 67.36, "gamma": 82.27}, "sites": [["C", "2i", 0.0425, 0.2854, 0.4292], ["C", "2i", 0.2342, 0.2159, 0.4842], ["C", "2i", 0.336, 0.8953, 0.8974], ["C", "2i", 0.4353, 0.7566, 0.7963], ["H", "2i", -0.0083, 0.1704, 0.3907], ["H", "2i", 0.0921, 0.6711, 0.461], ["H", "2i", 0.0826, 0.4064, 0.3202], ["H", "2i", 0.1938, 0.0964, 0.5941], ["H", "2i", 0.2939, 0.3286, 0.5191], ["O", "2i", 0.0934, 0.7193, 0.1331], ["O", "2i", 0.1058, 0.0224, 0.1283], ["N", "2i", 0.1672, 0.8776, 0.0637], ["N", "2i", 0.4126, 0.145, 0.3426], ["N", "2i", 0.4195, 0.9599, 0.3291], ["N", "2i", 0.4272, 0.0643, 0.8163], ["I", "2i", 0.3871, 0.4718, 0.8218]], "relaxed_in": "r²SCAN+rVV10", "starting_structure": "a measured one from the Crystallography Open Database"}, "ground_state": {"method": "r²SCAN+rVV10", "program": "our DFT code", "energy_above_hull_meV_per_atom": 515, "magnetic_order": "none"}, "notes_on_the_results": {"notes": ["What a shell has below the lowest energy that is counted, as in the 2s bands of N, O and F, is left out, so its count can be short. That limit may run through a band here, so the marks and centres of H 1s may depend on it.", "The remaining notes are on the crystal's structure and ground state.", "Its volume ends 5% smaller than in the measured structure from which it began. The calculation leaves out thermal and zero-point expansion."]}, "run_times": {"this_property": ["Our DFT code, r²SCAN+rVV10 single point with density of states (32 atoms, 4×4×4 k-mesh, 576-point k-mesh for the density of states): 97 s on 16 vCPUs (AMD EPYC)."]}}